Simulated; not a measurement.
{"formula": "KSb4F13", "space_group": "I4/m", "property": "band gap", "method": {"name": "HSE06, without phonons or spin–orbit coupling, but for the values that name the coupling", "program": "dft"}, "notes": ["HSE06's band edges were sought on its k-mesh, at points where the ground state's bands lie at or near their edges, and where its own levels pointed to a narrower gap. So a place that symmetry doesn't fix is usually taken from those bands, and is only rough.", "The change that spin–orbit coupling makes to the gap is from HSE06 made self-consistent with it.", "Coordinates of k are in the reciprocal axes of the conventional cell.", "The remaining notes are on the crystal's structure and ground state.", "A real form can lie above another if it is made at high pressure or temperature. DFT can also misrank two forms, as r²SCAN puts rutile above anatase, and hcp Co above bcc."], "caution": "The crystal's structure or ground state is in some doubt; see the notes after the results.", "values": {"band_gap_eV": 6.02, "gap_type": "indirect", "valence_top_at": "zone-boundary point k = (0.5, 0.5, 0.5)", "conduction_bottom_at": "near k = (0, 0, 0.47)", "least_direct_gap_eV": 6.12, "least_direct_gap_at": "zone-boundary point k = (0.5, 0.5, 0.5)", "band_gap_with_spin_orbit_eV": 5.98, "least_direct_gap_with_spin_orbit_eV": 6.07}, "structure": {"cell": {"a": 9.913, "c": 5.556}, "sites": [["K", "2a", 0, 0, 0], ["Sb", "8h", 0.2256, 0.4944, 0], ["F", "2b", 0, 0, 0.5], ["F", "8h", 0.0683, 0.6178, 0], ["F", "16i", 0.1123, 0.2041, 0.2516]], "relaxed_in": "r²SCAN+rVV10", "starting_structure": "a calculated one from the Materials Project"}, "ground_state": {"method": "r²SCAN+rVV10", "program": "dft", "energy_above_hull_meV_per_atom": 63, "band_gap_eV": 5.11, "band_gap_with_spin_orbit_eV": 5.07, "magnetic_order": "none"}, "notes_on_the_results": {"notes": ["The remaining notes are on the crystal's structure and ground state.", "The crystal lies 63 meV per atom above another structure of this formula, one from the Materials Project in space group I-4."], "on_the_method": {"known_error": "In our tests on 19 halides to which it gave over 6 eV, HSE06 was 2 eV narrower than the measured gap on average."}}, "run_times": {"this_property": ["HSE06 single point with band energies, 2 runs (18 atoms): 15 s (3×3×3 k-mesh, bands at 2 k-points) and 18 s (24 k-points, bands at 3 k-points) on 16 vCPUs (AMD EPYC).", "HSE06+SOC single point with band energies (18 atoms, 3×3×3 k-mesh, bands at 2 k-points): 73 s on 32 vCPUs (AMD EPYC).", "Together these used 48 vCPU-minutes."]}}